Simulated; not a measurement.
{"formula": "RaNp(PO4)2", "space_group": "C2/c", "property": "refractive index and optical absorption", "method": {"name": "r²SCAN by independent particles, moved to HSE06's gap, without excitons, local fields, phonons or spin–orbit coupling", "program": "dft", "known_error": "We have no test on magnets, and in our tests on 54 other crystals with direct gaps over 1.2 eV, it missed the refractive index measured below the gap by 3% on average."}, "notes": ["Spin–orbit coupling, which is left out, splits a partly filled f shell, and may change the gap and this spectrum markedly.", "The onsets share the error of HSE06's gap. We have no test on such magnets, and in our tests on four magnetic dioxides of actinides HSE06 missed the measured gap by 0.3 eV on average.", "Coordinates of k are in the reciprocal axes of the conventional cell.", "The remaining notes are on the crystal's structure and ground state.", "Nearly all the compounds of Ra from which the hull is built are copies of like elements' compounds, so a missing competing phase is likelier than usual.", "A partly filled 5f shell has several states in r²SCAN, and a calculation can end in one that is up to 0.1 eV per atom above the lowest, with another gap and another ranking of the magnetic orders.", "The ground state's moments on neptunium are the spins alone, without the orbital moments that spin–orbit coupling brings. The real moments on neptunium, and their order, may be quite different, or they may vanish.", "r²SCAN puts the filled 5f levels of neptunium too high and the empty ones too low, so the real gap may be much wider than r²SCAN's, as it was by 1.5 to 2 eV in our tests of three dioxides.", "With spin–orbit coupling a gap in r²SCAN is usually too narrow, so it needn't be nearer the real one than the gap without.", "r²SCAN can choose the wrong magnetic order, or give one to a crystal that really has none."], "caution": "Some of these results are doubtful; see the notes after them.", "values": {"refractive_index_at_long_wavelengths": 1.78, "electronic_permittivity": 3.15, "refractive_index_at_589_nm": 1.8, "refractive_index_at_589_nm_by_polarisation": {"nearly perpendicular to the bc plane": 1.77, "at 6° from c": 1.8, "along b": 1.81}, "birefringence_at_long_wavelengths": 0.036, "birefringence_at_589_nm": 0.04, "abbe_number": 51, "onset_of_direct_absorption_at_1_per_μm_eV": 3.9, "onset_above_band_gap_eV": 0.07, "onset_of_direct_absorption_at_10_per_μm_eV": 5.51, "direct_absorption_at_589_nm_per_μm": 0, "efficiency_of_an_ideal_solar_cell_0.5_μm_thick_by_direct_absorption_percent": 0.1}, "structure": {"cell": {"a": 13.002, "b": 5.407, "c": 9.497, "beta": 102.95}, "sites": [["Ra", "4c", 0.25, 0.25, 0], ["Np", "4e", 0, 0.187, 0.25], ["P", "8f", 0.0855, 0.2599, 0.6123], ["O", "8f", 0.0304, 0.184, 0.9088], ["O", "8f", 0.1071, 0.487, 0.1877], ["O", "8f", 0.1184, 0.28, 0.466], ["O", "8f", 0.1478, 0.0501, 0.7047]], "relaxed_in": "r²SCAN", "starting_structure": "a guess, made by putting other elements into another crystal's structure, with its cell estimated from like compounds, by learned potentials and a fit to DFT's volumes"}, "ground_state": {"method": "r²SCAN", "program": "dft", "energy_above_hull_meV_per_atom": 0, "magnetic_order": "antiferromagnetic", "kind_of_order_is_decided_in_this_method": false}, "notes_on_the_results": {"notes": ["Every transition is moved up by 2.16 eV, which makes the least direct gap 3.84 eV, as in HSE06. That is also its band gap.", "The transition across r²SCAN's least direct gap, at the zone-boundary point k = (1, 0, −0.5), is forbidden or nearly so: its Kane energy 2|p|²/m is under 0.01 eV. No transition at that point up to 3.0 eV higher has a mean Kane energy of 1 eV.", "Some polarisation reaches 1 per μm at 3.89 eV, but from 4.02 to 4.19 eV none does, and only at 4.24 eV do they all. The first polarisation lies at 5° from a and the last at 28° from a, 33° apart. In between, the strongest absorption falls back to 0.00 per μm, at 4.09 eV.", "Up to 11 eV, the mean ε₂, smoothed by 0.1 eV, has peaks of 1.2 at 5.9 eV, 1.1 at 7.1 eV and 1.5 at 7.9 eV.", "The shift exceeds the gap that it corrects, so the strength of the absorption near the edge is uncertain. Where that absorption is strong, the index is uncertain too, even at long wavelengths. In a magnet one shift for all transitions is crude, and those within an ion's own shell, which colour many such crystals, are missing. With Np, spin–orbit coupling could lower the edge by anything from almost nothing to about 1.2 eV, and no value from this spectrum is corrected for that. If p, d or f levels of Np form a band edge, spin–orbit coupling mixes them, which can brighten a weak or forbidden transition, though not one that parity forbids, and can shrink the spread between polarisations. r²SCAN misplaces the f levels of Np, so the transitions from or to them are unreliable.", "A weaker band lies below the main absorption, and the onset at 1 per μm may be either's.", "The remaining notes are on the crystal's structure and ground state.", "The magnetic order is undecided, since the lowest states are too close to rank with confidence.", "The gap depends on the order: in r²SCAN and on the same k-points, another state, with a net moment of 3.0 μB per formula unit, has a gap that is 0.11 eV narrower."]}, "run_times": {"this_property": ["HSE06 single point with band energies, 2 runs (24 atoms, 24 k-points, bands at 3 k-points, spin-polarised): 9.1 to 11 min each on 32 vCPUs (Intel Xeon).", "PBEsol+U single point, 2 runs (24 atoms, 9 k-points, spin-polarised): 32 to 81 s each on 4 vCPUs (Intel Xeon).", "PBEsol+U search for the lowest filling of the orbitals (24 atoms, 9 k-points, spin-polarised, light settings): 2.1 min on 4 vCPUs (Intel Xeon).", "r²SCAN single point with independent-particle optics, 2 runs (24 atoms, 120 k-points, spin-polarised): 3.6 min (1 k-point for the optics, 68 empty bands) and 25 min (105 empty bands, k·p interpolation between the k-points) on 16 vCPUs (Intel Xeon).", "Together these used 19 vCPU-hours."]}}